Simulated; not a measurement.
{"formula": "Ag2PbF4", "space_group": "I4_1/amd", "property": "band gap", "method": {"name": "HSE06, without phonons or spin–orbit coupling, but for the values that name the coupling", "program": "dft", "known_error": "In our tests on 80 compounds of Cu or Ag, HSE06 missed the measured gap by 0.35 eV on average, and was usually too narrow."}, "notes": ["HSE06's band edges were sought on its k-mesh, at points where the ground state's bands lie at or near their edges, and where its own levels pointed to a narrower gap. So a place that symmetry doesn't fix is usually taken from those bands, and is only rough.", "The change that spin–orbit coupling makes to the gap is from HSE06 made self-consistent with it.", "In our tests on five halides of Tl or Pb, HSE06's gap with the coupling was 0.4 to 1.0 eV narrower than the measured one.", "Coordinates of k are in the reciprocal axes of the conventional cell."], "values": {"band_gap_eV": 3.94, "gap_type": "indirect", "valence_top_at": "near k = (0.67, 0, 0)", "conduction_bottom_at": "zone-boundary point k = (0.5, 0, 0.5)", "least_direct_gap_eV": 4.02, "least_direct_gap_at": "near k = (0, 0, 0.45)", "band_gap_with_spin_orbit_eV": 3.81, "least_direct_gap_with_spin_orbit_eV": 3.89}, "structure": {"origin_choice": 2, "cell": {"a": 7.619, "c": 7.682}, "sites": [["Ag", "8c", 0, 0, 0], ["Pb", "4b", 0, 0.25, 0.375], ["F", "16h", 0, 0.0699, 0.6736]], "relaxed_in": "r²SCAN", "starting_structure": "a calculated one from the Alexandria database"}, "ground_state": {"method": "r²SCAN", "program": "dft", "energy_above_hull_meV_per_atom": 32, "band_gap_eV": 2.58, "band_gap_with_spin_orbit_eV": 2.47, "magnetic_order": "none"}, "run_times": {"this_property": ["HSE06 single point with band energies, 2 runs (14 atoms): 11 s (3×3×3 k-mesh, bands at 2 k-points) and 22 s (45 k-points, bands at 5 k-points) on 16 vCPUs (Intel Xeon).", "HSE06+SOC single point with band energies (14 atoms, 3×3×3 k-mesh, bands at 2 k-points): 37 s on 32 vCPUs (AMD EPYC).", "Together these used 29 vCPU-minutes."]}}